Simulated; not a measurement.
{"material": "amorphous In₇₂Hf₂₈ oxide", "nominal_atomic_percent": {"Hf": 10.61, "In": 27.27, "O": 62.12}, "how_its_cells_were_made": "The learned potential PET-MAD-S 1.6 cooled 6 melts of about 102 atoms (starting temperature 4200 to 4500 K) at 92 to 98 K/ps, with its pressure corrected to DFT's, to 45% of their starting temperature, and then to 300 K in a few ps. VASP, in r²SCAN+rVV10 without spin, then relaxed each glass's atoms and volume at 0 K. Springs kept the hot anions from pairing. So fast a quench leaves more disorder than a real glass has, and the composition may really crystallise or unmix.", "cell": "Number 6 of 6. One cell's values scatter about the glass's.", "atoms_in_the_cell": {"Hf": 11, "In": 28, "O": 64}, "structure": {"method": "A learned potential's quench, last relaxed in r²SCAN+rVV10 by our DFT code.", "cubic_cell_side_angstrom": 11.072, "positions_angstrom": {"Hf": [[1.53, 1.99, 2.68], [10.6, 7.73, 6.79], [8.37, 8.28, 1.5], [4.95, 5.37, 8.48], [0.72, 4.74, 4.55], [8.44, 4.47, 1.82], [5.77, 5.87, 0.54], [0.16, 6.57, 0.85], [5.93, 2.79, 2.91], [6.81, 10.85, 8.18], [1.1, 5.22, 8.19]], "In": [[0.68, 8.01, 3.71], [7.31, 3.16, 10.14], [4.92, 8.68, 2.99], [2.3, 9.37, 1.19], [3.71, 4.17, 5.43], [1.63, 8.35, 9.33], [1.31, 0.96, 10.87], [4.0, 0.42, 5.16], [8.51, 4.75, 6.8], [10.66, 3.44, 10.62], [1.21, 10.94, 5.92], [6.42, 6.14, 3.95], [10.0, 10.15, 9.89], [2.26, 2.52, 7.79], [9.72, 1.93, 8.03], [3.53, 3.38, 11.0], [6.75, 7.6, 6.79], [3.18, 5.65, 2.72], [3.46, 7.76, 5.94], [8.82, 6.16, 9.53], [9.01, 0.83, 1.67], [9.42, 2.38, 4.71], [3.68, 11.06, 8.68], [9.22, 10.4, 5.93], [6.06, 2.29, 6.71], [5.35, 8.7, 10.18], [4.89, 0.31, 1.09], [6.89, 10.95, 3.94]], "O": [[7.98, 3.23, 3.36], [2.66, 0.37, 1.35], [1.79, 0.46, 7.81], [0.14, 6.65, 5.17], [8.81, 10.11, 0.54], [0.01, 3.01, 3.53], [10.09, 6.02, 7.77], [1.05, 6.01, 2.7], [11.06, 9.34, 5.34], [2.93, 6.09, 4.8], [2.59, 8.49, 3.06], [0.03, 0.95, 1.75], [4.42, 2.31, 1.61], [5.07, 0.31, 7.17], [5.1, 6.7, 2.36], [7.75, 5.17, 11.0], [1.49, 2.95, 0.62], [5.44, 7.9, 4.92], [1.8, 7.54, 0.21], [10.08, 4.26, 5.48], [10.28, 4.79, 1.16], [8.94, 0.43, 3.89], [5.17, 4.41, 3.94], [1.6, 7.12, 7.55], [8.72, 2.67, 0.58], [2.43, 3.74, 3.59], [8.86, 10.97, 8.25], [7.57, 6.09, 5.57], [5.79, 1.71, 4.69], [6.39, 4.19, 1.59], [6.82, 1.79, 8.68], [8.18, 2.66, 6.5], [5.34, 4.21, 6.86], [0.44, 3.25, 8.48], [5.52, 10.88, 10.03], [8.01, 6.34, 2.48], [3.49, 9.12, 9.19], [3.62, 2.24, 6.26], [7.19, 9.12, 2.88], [7.19, 5.86, 8.24], [3.06, 1.76, 9.71], [10.41, 8.06, 2.14], [6.63, 8.89, 8.47], [10.5, 1.26, 9.96], [3.0, 4.58, 8.71], [10.88, 8.92, 8.41], [9.03, 3.76, 9.04], [0.96, 9.99, 10.64], [5.43, 4.08, 10.1], [2.05, 0.85, 4.26], [4.72, 6.95, 7.31], [6.83, 7.72, 0.34], [4.83, 10.69, 3.43], [4.87, 6.67, 10.01], [3.78, 5.16, 0.86], [10.47, 1.04, 6.21], [2.98, 9.74, 5.92], [8.76, 8.39, 6.52], [0.43, 5.51, 10.06], [1.66, 4.28, 6.33], [7.2, 10.72, 6.08], [4.44, 9.3, 0.99], [9.64, 7.48, 10.88], [6.8, 0.99, 2.0]]}}, "density": {"method": "The volume that VASP's r²SCAN+rVV10 gave after the learned potential's quench.", "known_error": "It was 4% from the measured density (root mean square) in 45 oxide glasses and dense films.", "g_per_cm3": 7.59}, "thermal_conductivity": {"method": "Calculated by the harmonic theory of Allen and Feldman, in r²SCAN+rVV10 without spin, by our plane-wave PAW DFT code. That relaxed the cell's atoms again at its volume, to 0.003 eV/Å, and found its force constants by perturbation theory, at 500 eV and Γ. They were interpolated to 4×4×4 wavevectors, with the long-ranged forces of the Born charges. A mode's diffusivity sums its couplings to the others by the heat flux, and we gave that sum's delta function a Gaussian's standard deviation of 0.96 meV, which is four spacings of the lower half of the modes. The modes have Bose–Einstein statistics, and the structure is frozen at every temperature. Anharmonicity, the long free paths of sound waves, any electrons' heat and a film's interfaces are left out.", "known_error": "It usually reads low, and it failed its check on films. For about 55 bulk oxide glasses at room temperature, it gave a median 0.8 of the measured value, and 0.65 to 1.1 for eight in ten. About a quarter of those were measured as diffusivities, which we multiplied by our own heat capacities. For 19 oxide and nitride films the median was 0.8 too, but that range was 0.5 to 1.6, and it predicted the changes between one laboratory's films no better than assuming none. In–Zn and In–Ga–Zn oxides read 0.45 to 0.75, and no oxide of Hf or Zr could be checked. Other temperatures are nearly unchecked, and the cold values can be much lower still, as Si₃N₄'s was at 100 K.", "at_300_k_w_per_m_k": 0.802, "along_x_y_and_z_at_300_k_w_per_m_k": [0.809, 0.812, 0.784], "by_temperature_w_per_m_k": {"100 K": 0.431, "150 K": 0.578, "200 K": 0.681, "250 K": 0.753, "300 K": 0.802, "400 K": 0.861, "500 K": 0.893, "600 K": 0.912}}, "dielectric_response": {"method": "Perturbation theory in r²SCAN+rVV10 by our DFT code, on a shifted 2×2×2 mesh, with the ions' part from the harmonic modes at Γ. One soft mode can dominate that part in a cell.", "known_error": "These weren't themselves checked against measurements. In 356 oxide cells both constants were a median 2% above those of a method in VASP, whose static constant erred by about 25% against measured oxides. That one was 1.6 to 1.8 times too high for five of nine films with much La or Zr, and only 0.4 to 0.6 of the four highest measured constants, those of Nb₂O₅, SrTa₂O₆, LaLuO₃ and a bismuth borate.", "electronic_dielectric_constant": 4.35, "static_dielectric_constant": 18.4, "mean_born_charges_e": {"Hf": 4.98, "In": 3.32, "O": -2.31}}, "run_times": ["r²SCAN+rVV10 relaxation, perturbation theory with a field and Allen–Feldman sums in our DFT code (103 atoms): 813 s on 16 vCPUs (AMD EPYC)."]}